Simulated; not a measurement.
{"formula": "Rb8Sb2Se", "space_group": "Immm", "property": "band gap under pressure", "method": {"name": "r²SCAN+rVV10, from cells of slightly less and more volume with the shape and atoms relaxed, at 0 K", "program": "dft", "known_error": "In our tests of r²SCAN on nine mostly stiff crystals without moments, the gap's dE/d ln V was on average 1.0 eV from the measured one and its dE/dP 7 meV per GPa, though a soft crystal's error per GPa can be many times that."}, "notes": ["The slopes leave out spin–orbit coupling, which can change them.", "The remaining notes are on the crystal's structure and ground state.", "Without spin–orbit coupling, a narrow gap in r²SCAN+rVV10 of a compound of Sb, Te, Hg or Tl can be too wide as well as too narrow."], "values": {"gap_slope_with_pressure_meV_per_GPa": 133, "gap_slope_with_log_volume_eV": -1.74, "least_direct_gap_slope_with_log_volume_eV": -2.3, "hydrostatic_bulk_modulus_GPa": 13.1}, "structure": {"cell": {"a": 6.119, "b": 8.286, "c": 18.521}, "sites": [["Rb", "4g", 0, 0.2593, 0], ["Rb", "4i", 0, 0, 0.195], ["Rb", "8l", 0, 0.2448, 0.3562], ["Sb", "4j", 0.5, 0, 0.3228], ["Se", "2b", 0, 0.5, 0.5]], "relaxed_in": "r²SCAN+rVV10", "starting_structure": "a calculated one from the Alexandria database"}, "ground_state": {"method": "r²SCAN+rVV10", "program": "dft", "energy_above_hull_meV_per_atom": 12, "band_gap_eV": 0.72, "band_gap_with_spin_orbit_eV": 0.66, "magnetic_order": "none"}, "notes_on_the_results": {"notes": ["With 2% less and more volume (steps of 0.02 in ln V), and the shape and atoms relaxed, the pressure changes by +0.27 and −0.25 GPa, which is a bulk modulus of 13.1 GPa. Each 1% of volume changes a by 0.30%, b by 0.23% and c by 0.47%.", "The r²SCAN+rVV10 gap changes by +35 meV when squeezed and by −34 meV when stretched, so dE/d ln V is −1.74 eV and dE/dP is 132.7 meV per GPa.", "The least direct gap changes by +47 meV when squeezed and by −45 meV when stretched, so its dE/d ln V is −2.30 eV and its dE/dP is 175.7 meV per GPa."]}, "run_times": {"this_property": ["r²SCAN+rVV10 relaxation in a fixed cell, 6 runs (11 atoms, 72 k-points): from 5 s (1 step) to 19 s (4 steps) on 16 vCPUs, summing to 57 s.", "r²SCAN+rVV10 single point with band energies, 3 runs (11 atoms, 48 k-points, bands at 27 k-points): 4 to 7 s each on 16 vCPUs, summing to 16 s.", "Together these used 19 vCPU-minutes."]}}